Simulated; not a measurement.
{"formula": "Cu3N", "space_group": "Pm-3m", "property": "point defect", "of": {"defect": "interstitial Cu"}, "method": {"name": "HSE06 supercell at one k-point, with the atoms held where r²SCAN left them after a search in PBEsol, and corrected for its size", "program": "VASP 6.6.1, with our DFT code for the band gap and the permittivities, and pydefect 0.10.1 for the correction", "known_error": "This sort of defect wasn't checked systematically, but donors' levels deeper than 0.1 eV were 0.3 eV from measured ones on average, and anion vacancies' 0.5 eV."}, "notes": ["Charges from +3 to −1 were calculated, in a supercell of 64 atoms whose images lie 10.7 Å apart. There, at one mean-value k-point, away from Γ, VASP relaxed six defect structures with PBEsol, and then, with r²SCAN, the best at each charge that the defect held. A relaxation stops, often at its first step in the second functional, once it is predicted to gain under 4 meV more in the first or 8 meV in the second, and that gain is counted. One that runs out of steps may have up to 50 meV left. The size correction (after Kumagai and Oba) uses a static permittivity of 12.9.", "Where Cu has a partly filled d or f shell, its levels are less sure, since its structures and spins are r²SCAN's, and a hybrid too can misplace such a shell.", "Only the nearest neighbours are listed, so longer bonds may be left out.", "A shallow level's depth isn't the hybrid's own, since the model takes its mass and permittivity from the study in r²SCAN."], "caution": "The crystal's structure or ground state is in some doubt; see the notes after the results.", "values": {"host_band_gap_eV": 0.87, "stable_charges": [1, 0], "transition_levels": [{"charges": "+1/0", "above_valence_band_eV": 0.85, "below_conduction_band_eV": 0.02, "kind": "shallow donor"}]}, "structure": {"cell": {"a": 3.788}, "sites": [["Cu", "3c", 0, 0.5, 0.5], ["N", "1b", 0.5, 0.5, 0.5]], "relaxed_in": "r²SCAN", "starting_structure": "a measured one from the Crystallography Open Database"}, "ground_state": {"method": "r²SCAN", "program": "our DFT code", "energy_above_hull_meV_per_atom": 242, "magnetic_order": "none"}, "notes_on_the_results": {"notes": ["VASP then ran HSE06 on two of the defect's structures and on the perfect cell, with the atoms held. Those are the states that were stable in r²SCAN or might become so, and the hybrid hasn't tested any other charge. The valence-band top is the perfect cell's highest level, moved by r²SCAN's step from its k-point to the true top, and the gap of 0.9 eV is HSE06's by our DFT code.", "As the Fermi level rises through the gap, the defect's charge goes from +1 to 0. (+1/0) is shallow: no deeper state of its electron was found, and a hydrogen-like model with a calculated band mass of 0.22 free-electron masses binds it by roughly 0.018 eV. No negative state was found to be stable in the gap.", "Counting from the valence-band top, the study from r²SCAN's energies, in the same gap, has (+1/0) shallow, about 0.018 eV from the conduction-band bottom by a hydrogen-like model.", "At a charge of +1, it has 12 Cu at 2.63 Å.", "The remaining notes are on the crystal's structure and ground state.", "Learned potentials relaxed some other structures of this formula and put them higher, and DFT didn't calculate them, so one may still be lower.", "In r²SCAN, a gap as narrow as this crystal's is often half the real one, or less."]}, "run_times": {"this_property": ["Our DFT code, r²SCAN single point (4 atoms, 256 k-points): 4 s on 4 vCPUs (AMD EPYC).", "Our DFT code, HSE06 single point with band energies (4 atoms, 256 k-points, bands at 1 k-point): 12 s on 16 vCPUs (AMD EPYC).", "Our DFT code, HSE06 single point (4 atoms, 256 k-points): 6 s on 16 vCPUs (AMD EPYC).", "Our DFT code, r²SCAN single point with band energies (4 atoms, 500 k-points, bands at 4 k-points): 5 s on 4 vCPUs (AMD EPYC).", "Our DFT code, r²SCAN DFPT Γ-point phonons, permittivity and Born charges with their ground state (4 atoms, 500 k-points, 5,324-point k-mesh for the density and further k-points of its own for the field's response): 89 s on 4 vCPUs (Intel Xeon).", "pydefect, finite-size charge corrections, 8 runs: 2 to 3 s each on 4 vCPUs (AMD EPYC), summing to 22 s.", "Its runs, timed or not, include those on the perfect crystal, and the semilocal search for the defect's structures."]}}